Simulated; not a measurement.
{"formula": "CuS2BrO8", "space_group": "C2/m", "property": "band gap", "method": {"name": "HSE06, without phonons or spin–orbit coupling", "program": "dft", "known_error": "In our tests on nine magnetic oxides of copper, HSE06's gap was always wider than the measured one, by 1.4 eV on average."}, "notes": ["The least direct gap is taken within one spin.", "Coordinates of k are in the reciprocal axes of the conventional cell.", "The remaining notes are on the crystal's structure and ground state.", "Without a U, r²SCAN+rVV10 can turn an insulating oxide or halide with moments into a metal.", "r²SCAN+rVV10 can give a metal moments that are too large, or that the real one lacks, and can choose the wrong order."], "caution": "The crystal's structure or ground state is in some doubt; see the notes after the results.", "structure": {"cell": {"a": 9.138, "b": 5.106, "c": 8.051, "beta": 109.51}, "sites": [["Cu", "2a", 0, 0, 0], ["S", "4i", 0.317, 0, 0.801], ["Br", "2c", 0, 0, 0.5], ["O", "4i", 0.2141, 0, 0.9016], ["O", "4i", 0.2284, 0, 0.5983], ["O", "8j", 0.0859, 0.2635, 0.1788]], "relaxed_in": "r²SCAN+rVV10", "starting_structure": "a calculated one from the Alexandria database"}, "values": {"band_gap_eV": 0.95, "gap_type": "indirect", "valence_top_at": "zone-boundary point k = (1, 0, 0)", "conduction_bottom_at": "zone-boundary point k = (0.5, 0.5, −0.5)", "least_direct_gap_eV": 1.01, "least_direct_gap_at": "zone-boundary point k = (1, 0, 0)", "sizes_of_the_largest_moments_within_atomic_spheres_μB": {"Cu": 0.8, "Br": 0.21, "O": 0.15}}, "ground_state": {"method": "r²SCAN+rVV10", "program": "dft", "energy_above_hull_meV_per_atom": 86, "band_gap_eV": 0.0, "magnetic_order": "ferrimagnetic", "kind_of_order_is_decided_in_this_method": false}, "notes_on_the_results": {"notes": ["Both edges belong to the spin of the positive moments.", "The structure was relaxed as a metal's, since r²SCAN+rVV10 leaves it no gap.", "The remaining notes are on the crystal's structure and ground state.", "The crystal's strongest bonds, judged by their lengths, formed layers before its relaxation, and now form a three-dimensional network."]}, "run_times": {"this_property": ["HSE06 single point with band energies, 3 runs (12 atoms, 98 k-points, spin-polarised): from 58 s to 80 s (both of those: bands at 9 k-points) on 16 vCPUs (Intel Xeon), summing to 3.3 min.", "PBEsol+U single point, 2 runs (12 atoms, 15 k-points, spin-polarised): 5 to 7 s each on 4 vCPUs (Intel Xeon).", "PBEsol+U search for the lowest filling of the orbitals (12 atoms, 15 k-points, spin-polarised, light settings): 4 s on 4 vCPUs (Intel Xeon).", "Together these used 54 vCPU-minutes."]}}